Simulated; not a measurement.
{"material": "amorphous B₆₈H₃₂ at 2.122 g/cm³", "family": "covalent amorphous films", "design": {"base": "B", "second": "H", "second_percent": 32, "third": null, "third_percent": 0, "fourth": null, "fourth_percent": 0, "packing": 104}, "nominal_atomic_percent": {"B": 68.0, "H": 32.0}, "method": "One cell of this glass, which learned potentials quenched from the melt and DFT then relaxed. One cell's values scatter about the glass's. Springs hindered gas molecules from forming while it was hot, and where there is Si they also hinder any O from bonding to C or H. The density is an input. So fast a quench leaves far more dangling bonds than a real film has, and the composition may really crystallise or unmix. VASP then calculated the cells in r²SCAN+rVV10 at one k-point, without spin. A cell counts as relaxed if no force is over 0.15 eV/Å. A learned potential proposes how the ions follow a strain or a field, and directions in which it slides are pinned. That can leave one cell's modulus a fifth too high. The moduli are Voigt's averages, an upper bound. Neighbours are counted within 0.4 Å of the sum of their covalent radii but not across four-membered rings, and their means are over the atoms other than hydrogen. The mean bond length averages each kind of bond's median, and leaves out bonds to hydrogen. The formation energy is from the elements' crystals and molecules, whose runs had their own cutoff and k-meshes, with no correction. The electrons' responses are plain r²SCAN's. The spectrum is of independent electrons on a finer mesh, with the empty bands raised by HSE06's shift. The index is at 633 nm, from ε∞ in a finite field, with that spectrum's dispersion. A defect's absorption can pull a cell's index below √ε∞.", "check_against_measurements": {"summary": "Against measurements on deposited films, at their measured densities, this method's mean error, and its root-mean-square error in a change, were: Young's modulus 15% high and 31% (9 cases, and 4 with no value); index 31% high and 76% (10 cases, and 7 with no value); dielectric constant κ 4% low and 23% (13 cases, and 1 with no value). Over amorphous materials of all sorts, they were 1% high and 2% for 50 bond lengths, and 1% high and 13% for 53 coordination numbers. The index did no better than predicting no change. No formation energy or thermal conductivity was compared.", "properties": {"Young's modulus": {"bar": "missed, with an error in a change of 31%, against a bar of 22% and 143% for predicting no change", "least_change_taken_as_resolved": "37%"}, "dielectric constant κ": {"bar": "missed, with an error in a change of 23%, against a bar of 15% and 40% for predicting no change", "least_change_taken_as_resolved": "27%"}, "mean bond length": {"bar": "missed, with an error in a change of 2.7% among films, against a bar of 2% and 22% for predicting no change", "least_change_taken_as_resolved": "4%"}, "mean coordination number": {"bar": "missed, with an error in a change of 13% (15% among films), against a bar of 10% and 69% for predicting no change", "least_change_taken_as_resolved": "17%"}}, "failed": {"refractive index": "an error in a change of 76%, against a bar of 3.5% and 18% for predicting no change"}}, "atoms_in_the_cell": {"B": 87, "H": 41}, "density_g_per_cm3": 2.122, "youngs_modulus_gpa": 244.934, "mean_coordination": 6.425, "mean_bond_length_angstrom": 1.747, "formation_energy_ev_per_atom": 0.117, "pressure_gpa": 20.518, "static_dielectric_constant": 8.997, "refractive_index": 2.992, "bulk_modulus_gpa": 170.218, "shear_modulus_gpa": 97.183, "electronic_dielectric_constant": 8.379, "hse06_gap_between_levels_at_gamma_ev": 1.216, "failures": [], "structure_from_the_learned_potential": {"cubic_cell_side_angstrom": 9.159, "positions_angstrom": {"B": [[8.966, 8.394, 8.555], [1.611, 1.073, 2.548], [5.728, 5.638, 4.899], [3.893, 6.524, 2.56], [6.451, 1.382, 2.434], [6.1, 8.21, 3.518], [2.067, 2.569, 3.295], [2.882, 5.409, 7.103], [1.914, 8.68, 5.288], [6.383, 5.473, 1.493], [2.958, 8.397, 6.618], [8.637, 8.505, 3.789], [1.945, 7.001, 6.339], [4.944, 3.173, 0.865], [4.727, 5.856, 1.108], [0.83, 4.112, 8.798], [2.515, 7.45, 7.944], [5.862, 0.849, 8.603], [0.766, 3.534, 3.86], [8.382, 2.83, 3.851], [5.826, 2.92, 2.307], [8.581, 0.829, 6.164], [0.021, 5.585, 8.668], [8.947, 3.864, 2.458], [7.266, 6.897, 1.784], [0.943, 0.933, 5.459], [1.758, 5.539, 8.726], [4.568, 7.556, 1.177], [5.754, 3.661, 8.575], [8.746, 4.159, 6.241], [0.181, 7.083, 6.264], [7.806, 8.301, 0.945], [7.492, 1.483, 8.701], [2.335, 0.798, 6.396], [0.834, 0.632, 8.796], [6.061, 8.176, 1.691], [6.344, 2.509, 6.166], [0.689, 3.31, 1.021], [8.743, 5.686, 5.479], [7.509, 2.735, 2.332], [6.638, 0.488, 0.952], [7.593, 3.371, 5.313], [0.03, 0.433, 2.54], [2.403, 0.143, 8.056], [2.059, 4.037, 6.288], [8.636, 0.72, 7.825], [0.846, 1.561, 7.146], [7.425, 3.243, 8.658], [8.0, 1.261, 1.58], [6.0, 6.859, 0.56], [6.786, 4.454, 4.067], [8.263, 5.669, 7.13], [0.749, 1.743, 4.01], [6.465, 0.629, 3.941], [0.891, 4.602, 5.109], [2.013, 2.419, 1.58], [2.333, 5.485, 5.507], [0.797, 6.947, 7.927], [8.301, 8.463, 6.899], [7.535, 7.228, 3.461], [6.552, 3.847, 0.93], [4.913, 2.728, 5.22], [5.981, 3.963, 5.413], [0.046, 8.612, 5.355], [5.676, 1.213, 5.297], [5.278, 3.66, 3.801], [5.078, 1.405, 0.962], [2.247, 4.1, 7.954], [0.671, 1.468, 1.066], [0.826, 3.254, 7.306], [4.853, 2.217, 8.59], [6.396, 7.193, 4.843], [7.446, 5.516, 2.841], [7.464, 5.932, 4.493], [8.593, 4.15, 7.903], [7.426, 1.56, 5.247], [6.324, 2.301, 7.775], [5.095, 1.844, 3.706], [4.805, 7.062, 4.107], [1.422, 8.21, 9.011], [1.035, 6.324, 4.887], [8.791, 7.774, 2.249], [4.309, 5.387, 3.93], [1.535, 3.896, 2.363], [4.634, 8.138, 2.727], [7.987, 1.213, 3.426], [8.301, 2.716, 0.861]], "H": [[6.454, 7.85, 5.794], [7.196, 8.115, 7.022], [2.719, 6.711, 2.587], [3.96, 3.701, 1.209], [5.554, 9.031, 8.016], [3.885, 8.986, 2.975], [4.103, 1.387, 3.323], [2.979, 2.637, 3.996], [5.136, 0.361, 5.893], [3.896, 2.854, 5.737], [2.37, 8.496, 4.228], [1.743, 7.933, 0.944], [3.488, 7.067, 8.442], [1.14, 6.77, 3.813], [8.662, 5.944, 0.501], [7.878, 7.763, 8.932], [4.047, 5.548, 7.184], [0.545, 7.039, 2.106], [4.014, 7.462, 4.872], [2.053, 4.944, 2.278], [8.63, 5.136, 2.403], [4.118, 8.291, 6.473], [3.871, 2.126, 7.992], [3.216, 1.531, 6.218], [2.842, 2.302, 0.787], [3.787, 5.386, 1.792], [4.225, 5.422, 0.144], [3.226, 5.243, 4.591], [6.197, 6.964, 8.56], [5.569, 5.177, 6.088], [2.228, 5.842, 0.592], [5.484, 4.641, 7.989], [3.255, 0.575, 8.715], [3.838, 8.185, 0.544], [4.207, 4.287, 3.308], [7.151, 6.028, 7.281], [7.12, 5.007, 0.6], [4.144, 0.898, 1.425], [3.087, 3.471, 8.445], [2.361, 0.174, 2.535], [2.552, 3.145, 5.756]]}}, "structure_relaxed_by_dft": {"cubic_cell_side_angstrom": 9.159, "positions_angstrom": {"B": [[9.001, 8.425, 8.506], [1.589, 1.041, 2.5], [5.645, 5.434, 4.553], [3.752, 6.724, 2.656], [6.374, 1.432, 2.453], [6.236, 8.112, 3.471], [2.105, 2.55, 3.253], [2.901, 5.485, 7.12], [1.852, 8.629, 5.317], [6.501, 5.541, 1.437], [2.945, 8.379, 6.629], [8.392, 8.62, 3.854], [1.914, 6.977, 6.374], [4.976, 3.173, 0.893], [4.634, 5.871, 1.37], [0.833, 4.164, 8.816], [2.562, 7.369, 7.983], [5.816, 0.867, 8.579], [0.833, 3.558, 3.82], [8.432, 2.871, 3.857], [5.876, 3.018, 2.394], [8.558, 0.86, 6.176], [9.15, 5.618, 8.668], [9.04, 3.871, 2.388], [7.161, 7.145, 1.882], [0.933, 0.932, 5.469], [1.757, 5.635, 8.698], [4.436, 7.599, 1.337], [5.708, 3.699, 8.58], [8.792, 4.145, 6.229], [0.155, 7.099, 6.227], [7.857, 8.576, 1.101], [7.439, 1.494, 8.656], [2.301, 0.785, 6.496], [0.92, 0.677, 8.701], [5.919, 8.284, 1.727], [6.277, 2.475, 6.138], [0.722, 3.304, 0.991], [8.748, 5.666, 5.447], [7.532, 2.8, 2.385], [6.549, 0.558, 0.955], [7.638, 3.296, 5.367], [9.139, 0.376, 2.453], [2.494, 0.025, 8.114], [2.029, 4.028, 6.276], [8.63, 0.745, 7.834], [0.769, 1.617, 7.103], [7.416, 3.26, 8.609], [7.986, 1.256, 1.534], [5.878, 6.907, 0.664], [7.014, 4.06, 3.874], [8.261, 5.707, 7.118], [0.821, 1.761, 4.013], [6.599, 0.587, 3.918], [0.913, 4.621, 5.081], [2.052, 2.4, 1.543], [2.331, 5.499, 5.504], [0.707, 6.966, 7.874], [8.265, 8.461, 6.884], [7.623, 7.08, 3.49], [6.615, 3.826, 0.893], [4.885, 2.693, 5.132], [6.036, 3.909, 5.302], [9.112, 8.631, 5.352], [5.67, 1.158, 5.231], [5.27, 3.764, 3.792], [5.02, 1.413, 0.92], [2.261, 4.152, 7.947], [0.717, 1.515, 0.987], [0.826, 3.299, 7.323], [4.798, 2.244, 8.595], [6.391, 6.923, 4.72], [7.595, 5.484, 2.721], [7.517, 5.707, 4.375], [8.588, 4.182, 7.889], [7.389, 1.538, 5.297], [6.257, 2.33, 7.749], [5.117, 1.824, 3.647], [4.706, 6.89, 4.143], [1.401, 8.218, 9.024], [1.046, 6.353, 4.87], [8.777, 7.802, 2.357], [4.352, 5.233, 3.309], [1.591, 3.901, 2.31], [4.606, 8.172, 2.916], [8.024, 1.297, 3.366], [8.295, 2.762, 0.882]], "H": [[6.433, 7.406, 5.781], [7.155, 8.107, 6.994], [2.574, 6.76, 2.674], [4.012, 3.671, 1.308], [5.514, 9.035, 8.007], [3.987, 9.047, 3.354], [4.13, 1.453, 3.189], [3.029, 2.575, 3.945], [5.09, 0.305, 5.793], [3.89, 2.866, 5.684], [2.305, 8.441, 4.253], [1.646, 7.918, 0.967], [3.584, 7.032, 8.439], [1.108, 6.814, 3.809], [8.617, 6.046, 0.472], [7.928, 8.021, 9.103], [4.079, 5.593, 7.144], [0.507, 7.069, 2.126], [4.059, 7.228, 5.051], [2.101, 4.942, 2.155], [8.767, 5.18, 2.259], [4.102, 8.242, 6.471], [3.769, 2.139, 8.071], [3.208, 1.498, 6.32], [2.901, 2.285, 0.771], [5.423, 5.161, 2.206], [4.055, 5.263, 0.573], [3.276, 5.405, 4.821], [6.053, 7.045, 8.66], [5.556, 5.014, 5.837], [2.233, 5.923, 0.571], [5.425, 4.707, 8.033], [3.379, 0.399, 8.762], [3.69, 8.143, 0.65], [3.408, 4.52, 3.29], [7.138, 6.066, 7.25], [6.934, 5.036, 0.387], [4.105, 0.874, 1.391], [3.12, 3.586, 8.475], [2.376, 0.159, 2.499], [2.551, 3.157, 5.722]]}}, "run_times": ["melt and quenches on learned NEPs in LAMMPS, and an anneal on PET-MAD-S 1.6, 6 runs (128 atoms): 7,193 to 8,665 s each on 4 vCPUs (AMD EPYC).", "r²SCAN+rVV10 relaxation in VASP, 5 runs (128 atoms): 350 to 1,130 s each on 16 vCPUs (AMD EPYC, Intel Xeon).", "r²SCAN response to a field in VASP, 3 runs (128 atoms): 405 to 451 s each on 16 vCPUs (AMD EPYC, Intel Xeon).", "r²SCAN+rVV10 force constants in VASP, 3 runs (128 atoms): 336 to 571 s each on 16 vCPUs (AMD EPYC, Intel Xeon).", "r²SCAN+rVV10 elastic constants in VASP, 5 runs (128 atoms): 503 to 1,177 s each on 16 vCPUs (AMD EPYC).", "HSE06 levels in VASP, 3 runs (128 atoms): 50 to 62 s each on 16 vCPUs (AMD EPYC).", "r²SCAN optical spectrum in VASP, 3 runs (128 atoms): 149 to 232 s each on 16 vCPUs (AMD EPYC, Intel Xeon)."]}